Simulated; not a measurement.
{"series": "Capture at the (-1/-2) level of Li_i in monoclinic HfO₂, alone and with a neighbouring defect", "what_changes": "the neighbour", "about": "These values are gathered from the members' own records, and the series may have further members that aren't given here. A pair of members is compared in the methods that have both. The methods disagree on it if two put it in opposite orders, each by more than any stated margin, and it's otherwise too close to tell if one is within that margin. Signs are counted likewise. A percentage is null where the mean size is within the margin. Agreement between methods doesn't show that they're right.", "quantities": [{"quantity": "the level above the valence band, in eV", "methods_and_checks": ["DFT, in supercells of 120 to 224 sites, with the screened hybrid HSE06, r²SCAN with 1/ε∞ of exact exchange (DD-r²SCAN), the middle-range hybrid HISS and plain r²SCAN. Each has its own band edges and its own curves, along the line between the two charges' minima. A small v is a vacancy. HSE06's levels passed their lab check, missing 55 measured ones, mostly in Si, Ge and GaN, by 0.13 eV on average (10% of the gap), while HISS's and r²SCAN's failed it. HSE06's differences within a host missed by 0.14 eV, nearly their own mean size, its only three in oxides were about 0.4 eV too shallow, and no gate oxide or silicon nitride was checked."], "members": [{"member": "v_Hf–Li_i", "note": "-2 is never the stable charge. Its own record has further notes.", "HSE06": 2.08, "DD-r²SCAN": 2.26, "HISS": 2.6, "r²SCAN": 1.04}, {"member": "N_O–Li_i", "note": "It lies on site 1 of O's 2 kinds (4 Hf at a mean 2.20 Å in the crystal). -1 is never the stable charge. Its own record has further notes. It's outside the gap in r²SCAN.", "HSE06": 5.62, "DD-r²SCAN": 6.18, "HISS": 6.41, "r²SCAN": 4.8}, {"member": "Y_Hf–Li_i", "note": "-1 is never the stable charge. Its own record has further notes. It's outside the gap in r²SCAN.", "HSE06": 5.59, "DD-r²SCAN": 6.15, "HISS": 6.37, "r²SCAN": 4.76}, {"member": "La_Hf–Li_i", "note": "Its own record has further notes. It's outside the gap in r²SCAN.", "HSE06": 5.61, "DD-r²SCAN": 6.14, "HISS": 6.37, "r²SCAN": 4.76}, {"member": "Lu_Hf–Li_i", "note": "Its own record has further notes. It's outside the gap in r²SCAN.", "HSE06": 5.56, "DD-r²SCAN": 6.12, "HISS": 6.34, "r²SCAN": 4.74}], "agreement": {"margin": 0.03, "all methods": {"on_each_member's_sign": {"agree": 5, "disagree": 0}, "on_each_pair's_order": {"agree": 5, "disagree": 0, "too_close_to_tell": 5}}, "DD-r²SCAN against HSE06": {"on_each_member's_sign": {"agree": 5, "disagree": 0}, "on_each_pair's_order": {"agree": 5, "disagree": 0, "too_close_to_tell": 5}, "mean_difference": 0.478, "mean_absolute_difference_as_percent_of_the_mean_size": 9.8, "mean_absolute_difference_in_changes_between_members_as_percent_of_their_mean_size": 11.1}, "HISS against HSE06": {"on_each_member's_sign": {"agree": 5, "disagree": 0}, "on_each_pair's_order": {"agree": 5, "disagree": 0, "too_close_to_tell": 5}, "mean_difference": 0.726, "mean_absolute_difference_as_percent_of_the_mean_size": 14.8, "mean_absolute_difference_in_changes_between_members_as_percent_of_their_mean_size": 7.9}, "r²SCAN against HSE06": {"on_each_member's_sign": {"agree": 5, "disagree": 0}, "on_each_pair's_order": {"agree": 5, "disagree": 0, "too_close_to_tell": 5}, "mean_difference": -0.872, "mean_absolute_difference_as_percent_of_the_mean_size": 17.8, "mean_absolute_difference_in_changes_between_members_as_percent_of_their_mean_size": 6.6}}}, {"quantity": "the mean of the two charges' relaxation energies, in eV", "methods_and_checks": ["DFT, in supercells of 120 to 224 sites, with the screened hybrid HSE06, r²SCAN with 1/ε∞ of exact exchange (DD-r²SCAN), the middle-range hybrid HISS and plain r²SCAN. Each has its own band edges and its own curves, along the line between the two charges' minima. A small v is a vacancy. These missed their lab check: 20 in HSE06, mostly in GaN, were too large by 0.17 eV on average (53% of their mean), as an offset and not a factor, though changes within a host were good to 28%."], "members": [{"member": "v_Hf–Li_i", "note": "-2 is never the stable charge. Its own record has further notes. HSE06's, DD-r²SCAN's and HISS's rest on an extended curve. In r²SCAN the relaxation energy of v_Hf–Li_i(-1) is from a calculated point that the curves leave out, where the carrier has partly spread.", "HSE06": 3.44, "DD-r²SCAN": 3.64, "HISS": 4.08}, {"member": "N_O–Li_i", "note": "It lies on site 1 of O's 2 kinds (4 Hf at a mean 2.20 Å in the crystal). -1 is never the stable charge. Its own record has further notes. r²SCAN's rests on an extended curve.", "HSE06": 0.76, "DD-r²SCAN": 0.8, "HISS": 0.86, "r²SCAN": 0.61}, {"member": "Y_Hf–Li_i", "note": "-1 is never the stable charge. Its own record has further notes. r²SCAN's rests on an extended curve.", "HSE06": 0.78, "DD-r²SCAN": 0.83, "HISS": 0.89, "r²SCAN": 0.64}, {"member": "La_Hf–Li_i", "note": "Its own record has further notes. HSE06's, HISS's and r²SCAN's rest on an extended curve.", "HSE06": 0.83, "DD-r²SCAN": 0.86, "HISS": 0.92, "r²SCAN": 0.71}, {"member": "Lu_Hf–Li_i", "note": "Its own record has further notes. HSE06's and r²SCAN's rest on an extended curve.", "HSE06": 0.79, "DD-r²SCAN": 0.83, "HISS": 0.88, "r²SCAN": 0.68}]}, {"quantity": "the classical barrier to capturing an electron, in eV, where the level is in the gap and the curves give one under 2.5", "methods_and_checks": ["DFT, in supercells of 120 to 224 sites, with the screened hybrid HSE06, r²SCAN with 1/ε∞ of exact exchange (DD-r²SCAN), the middle-range hybrid HISS and plain r²SCAN. Each has its own band edges and its own curves, along the line between the two charges' minima. A small v is a vacancy. These missed their lab check: half of 16 in HSE06 were 0.12 to 2.3 eV where the measured activation energy is under 0.09, so a high one doesn't show that the real capture is slow."], "members": [{"member": "v_Hf–Li_i", "note": "-2 is never the stable charge. Its own record has further notes. HSE06's, DD-r²SCAN's, HISS's and r²SCAN's rest on an extended curve.", "HSE06": 0.03, "DD-r²SCAN": 0.0, "HISS": 0.05, "r²SCAN": 0.01}, {"member": "N_O–Li_i", "note": "It lies on site 1 of O's 2 kinds (4 Hf at a mean 2.20 Å in the crystal). -1 is never the stable charge. Its own record has further notes.", "DD-r²SCAN": 0.05}, {"member": "Y_Hf–Li_i", "note": "-1 is never the stable charge. Its own record has further notes.", "DD-r²SCAN": 0.04}, {"member": "La_Hf–Li_i", "note": "Its own record has further notes.", "DD-r²SCAN": 0.05}, {"member": "Lu_Hf–Li_i", "note": "Its own record has further notes.", "DD-r²SCAN": 0.03}]}]}